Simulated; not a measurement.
{"material": "amorphous In₀.₈La₀.₂O₁.₅ on monolayer MoTe₂", "family": "amorphous insulators on monolayer channels", "design": {"channel": "MoTe2", "host": "In", "guest": "La", "share": 0.2, "nitrogen": 0}, "what": "one cell of amorphous In₀.₈La₀.₂O₁.₅", "formula": "In35La9O66", "method": "Quenched from the melt with the learned potential PET-MAD, which also gave the vibrations, and relaxed with its cell in r²SCAN (our DFT code). The gap with vibrations is from one snapshot, so its difference from the gap at rest is noisy. A gap is at Γ. It passes over one filled level for every 20 anions, and up to as many empty ones that are spread over fewer than ten atoms. The optical permittivity is from r²SCAN in VASP.", "check_against_measurements": {"summary": "This method failed its check, against 20 barriers for holes by photoemission on MoS₂ and WS₂ of one or more layers. A change of insulator was 1.31 eV off (root mean square), where 0.5 was allowed and predicting no change gives 1.28. The values were 1.0 eV off, and the worst, one each of TiO₂ and ZnO, 2.5 eV. Three changes of channel on silica were 0.95 eV off, against 0.57. Six conduction edges by internal photoemission were from 0.4 eV too low to 1.4 eV too high. These figures are from before hydrogen was tethered to the anions in the melt. The channel's gap, which the barrier for electrons subtracts, is unchecked, as are the density, the permittivity and the bonds.", "properties": {}}, "caveats": ["By our own rule, a cell is partly crystallised if its cations' strongest Bragg peak is over half a perfect crystal's. Glassy ones have 0.15 to 0.4 of it, and some lie between.", "The hybrid's gaps of these glasses can miss those of real films by about 2 eV either way. Silica's is 9.9 eV against a measured 8.9 (Afanas'ev and Stesmans, 2000)."], "quench_ps": 13.8, "partly_crystallised": false, "density_g_cm3": 6.478, "optical_permittivity_zz": 4.252, "gap_ev": {"r2scan": 1.847, "hse06": 2.775, "dielectric_dependent_pbe0": 3.368, "dielectric_dependent_pbe0_with_vibrations": 3.102}, "cations": {"In": {"anions_around": 5.286, "median_bond_angstrom": 2.144}, "La": {"anions_around": 7.0, "median_bond_angstrom": 2.495}}, "largest_force_left_ev_angstrom": 0.068, "structure_from_learned_potential": {"lattice_angstrom": [[11.72, 0.0, 0.0], [0.0, 11.72, 0.0], [0.0, 0.0, 11.72]], "sites_fractional": [["In", 0.6096, 0.4542, 0.886], ["O", 0.9427, 0.1077, 0.2131], ["O", 0.6486, 0.2977, 0.9392], ["La", 0.0611, 0.0118, 0.3663], ["O", 0.933, 0.6456, 0.3453], ["In", 0.9386, 0.6981, 0.5237], ["O", 0.351, 0.9663, 0.79], ["O", 0.4688, 0.5749, 0.3304], ["La", 0.6366, 0.1902, 0.7626], ["O", 0.8737, 0.7734, 0.6753], ["O", 0.0858, 0.863, 0.949], ["O", 0.3598, 0.525, 0.1133], ["O", 0.3092, 0.6988, 0.9501], ["In", 0.3024, 0.5172, 0.9357], ["O", 0.462, 0.5474, 0.8567], ["In", 0.4441, 0.5897, 0.6804], ["La", 0.9621, 0.008, 0.032], ["In", 0.5319, 0.5628, 0.1571], ["La", 0.2283, 0.0735, 0.6524], ["O", 0.3153, 0.2003, 0.7977], ["In", 0.8336, 0.7892, 0.3025], ["O", 0.4022, 0.388, 0.4923], ["O", 0.8552, 0.3988, 0.5705], ["La", 0.7772, 0.9373, 0.564], ["O", 0.5556, 0.9375, 0.511], ["In", 0.485, 0.9121, 0.6793], ["O", 0.0591, 0.8357, 0.4969], ["In", 0.0041, 0.842, 0.7772], ["O", 0.2417, 0.0754, 0.4433], ["In", 0.2112, 0.7617, 0.5395], ["O", 0.9879, 0.6627, 0.8674], ["O", 0.0407, 0.0063, 0.7134], ["La", 0.2858, 0.7629, 0.176], ["In", 0.5094, 0.193, 0.1991], ["In", 0.0086, 0.2753, 0.2361], ["O", 0.4157, 0.3302, 0.2712], ["In", 0.6536, 0.8129, 0.1258], ["In", 0.7705, 0.0476, 0.2588], ["O", 0.3241, 0.9022, 0.5744], ["O", 0.6441, 0.8164, 0.9516], ["O", 0.4722, 0.1502, 0.6318], ["O", 0.233, 0.2623, 0.5729], ["In", 0.9973, 0.727, 0.0422], ["O", 0.8252, 0.1305, 0.8847], ["O", 0.2837, 0.4907, 0.7281], ["In", 0.283, 0.3604, 0.1517], ["In", 0.3952, 0.085, 0.923], ["O", 0.7645, 0.7549, 0.4726], ["O", 0.8647, 0.8827, 0.888], ["O", 0.2049, 0.6644, 0.3599], ["In", 0.378, 0.3221, 0.6662], ["In", 0.3826, 0.9663, 0.4168], ["O", 0.4534, 0.1222, 0.3564], ["In", 0.8054, 0.5256, 0.2294], ["O", 0.68, 0.1999, 0.2046], ["O", 0.123, 0.1359, 0.986], ["In", 0.2504, 0.8491, 0.8815], ["O", 0.9126, 0.3064, 0.0708], ["O", 0.3814, 0.1624, 0.0882], ["O", 0.4883, 0.7384, 0.1139], ["O", 0.879, 0.5768, 0.0662], ["In", 0.6924, 0.4517, 0.6173], ["In", 0.2275, 0.0722, 0.1214], ["O", 0.1827, 0.4219, 0.3861], ["O", 0.1191, 0.6487, 0.135], ["O", 0.192, 0.2127, 0.2418], ["La", 0.5659, 0.7368, 0.4141], ["O", 0.7299, 0.1022, 0.4273], ["In", 0.5702, 0.1369, 0.4881], ["In", 0.9384, 0.1448, 0.7522], ["O", 0.7344, 0.5203, 0.7749], ["O", 0.4982, 0.7493, 0.7524], ["O", 0.2986, 0.3466, 0.9771], ["O", 0.1547, 0.9375, 0.2076], ["O", 0.06, 0.5801, 0.5914], ["In", 0.7622, 0.2168, 0.0431], ["O", 0.116, 0.4613, 0.8919], ["In", 0.1706, 0.2738, 0.8813], ["In", 0.4948, 0.7121, 0.9317], ["O", 0.547, 0.3749, 0.7201], ["In", 0.7103, 0.9739, 0.9003], ["O", 0.1692, 0.7639, 0.7309], ["In", 0.5462, 0.4194, 0.3853], ["O", 0.992, 0.2191, 0.4274], ["O", 0.88, 0.8284, 0.1308], ["O", 0.5671, 0.0831, 0.9105], ["O", 0.6456, 0.4431, 0.2354], ["In", 0.3159, 0.538, 0.421], ["O", 0.1102, 0.4134, 0.1554], ["O", 0.6967, 0.6731, 0.2405], ["In", 0.2917, 0.2508, 0.3993], ["O", 0.9312, 0.4241, 0.3028], ["O", 0.3193, 0.9469, 0.0204], ["O", 0.6305, 0.5879, 0.0026], ["O", 0.6462, 0.3117, 0.4888], ["La", 0.0604, 0.3747, 0.5525], ["O", 0.0627, 0.2649, 0.7386], ["O", 0.3556, 0.6599, 0.5448], ["In", 0.1194, 0.5882, 0.7589], ["O", 0.6538, 0.9712, 0.7245], ["O", 0.5768, 0.5649, 0.5494], ["In", 0.8228, 0.2473, 0.4805], ["O", 0.6691, 0.8986, 0.2743], ["O", 0.8066, 0.1488, 0.6363], ["O", 0.4035, 0.825, 0.325], ["In", 0.0797, 0.551, 0.2852], ["O", 0.8783, 0.9436, 0.3771], ["La", 0.7871, 0.6843, 0.862], ["In", 0.9973, 0.455, 0.0227], ["O", 0.7593, 0.0299, 0.0724]]}, "structure_after_r2scan": {"lattice_angstrom": [[11.504, -0.209, 0.182], [-0.209, 11.996, 0.085], [0.182, 0.085, 11.755]], "sites_fractional": [["In", 0.6261, 0.4728, 0.8805], ["O", 0.931, 0.0968, 0.2168], ["O", 0.6875, 0.3231, 0.9146], ["La", 0.0613, 0.0185, 0.3711], ["O", 0.9372, 0.633, 0.365], ["In", 0.9555, 0.7201, 0.5216], ["O", 0.3672, 0.9626, 0.7987], ["O", 0.4578, 0.567, 0.3273], ["La", 0.6422, 0.2, 0.7565], ["O", 0.8984, 0.8258, 0.6534], ["O", 0.0858, 0.8459, 0.9634], ["O", 0.3698, 0.487, 0.0826], ["O", 0.3193, 0.7031, 0.9552], ["In", 0.2947, 0.515, 0.9188], ["O", 0.4674, 0.5493, 0.8554], ["In", 0.4516, 0.5839, 0.6781], ["La", 0.961, 0.9753, 0.0547], ["In", 0.5207, 0.5562, 0.1558], ["La", 0.2542, 0.0667, 0.6515], ["O", 0.3197, 0.1987, 0.8114], ["In", 0.8325, 0.7644, 0.3076], ["O", 0.3901, 0.3868, 0.5009], ["O", 0.8573, 0.3884, 0.5819], ["La", 0.7724, 0.9496, 0.5421], ["O", 0.5658, 0.9514, 0.5077], ["In", 0.4938, 0.9022, 0.6784], ["O", 0.0887, 0.8447, 0.4837], ["In", 0.0111, 0.8708, 0.7864], ["O", 0.2609, 0.0844, 0.4397], ["In", 0.2473, 0.7773, 0.4947], ["O", 0.9387, 0.6917, 0.8519], ["O", 0.064, 0.036, 0.7322], ["La", 0.2797, 0.7768, 0.1752], ["In", 0.5183, 0.2318, 0.1948], ["In", 0.9982, 0.2645, 0.2409], ["O", 0.3908, 0.3234, 0.2857], ["In", 0.6754, 0.7997, 0.1172], ["In", 0.7505, 0.0363, 0.2517], ["O", 0.3431, 0.909, 0.5727], ["O", 0.6412, 0.8156, 0.9419], ["O", 0.4747, 0.1595, 0.6266], ["O", 0.2201, 0.2548, 0.5948], ["In", 0.9861, 0.6921, 0.0271], ["O", 0.8163, 0.133, 0.8869], ["O", 0.2944, 0.4747, 0.7301], ["In", 0.2747, 0.3467, 0.1473], ["In", 0.3999, 0.0851, 0.9288], ["O", 0.7607, 0.7485, 0.4872], ["O", 0.8663, 0.9106, 0.8831], ["O", 0.2137, 0.6577, 0.3573], ["In", 0.3783, 0.3226, 0.6726], ["In", 0.4055, 0.981, 0.4094], ["O", 0.5003, 0.1113, 0.3286], ["In", 0.7847, 0.4925, 0.2192], ["O", 0.6841, 0.1838, 0.1661], ["O", 0.1288, 0.0966, 0.9918], ["In", 0.2551, 0.8496, 0.8932], ["O", 0.9488, 0.2832, 0.0603], ["O", 0.3791, 0.1906, 0.0824], ["O", 0.4946, 0.7327, 0.1275], ["O", 0.8993, 0.5353, 0.0841], ["In", 0.6974, 0.4554, 0.6097], ["In", 0.2352, 0.0742, 0.1313], ["O", 0.1657, 0.4243, 0.4139], ["O", 0.1145, 0.6662, 0.1448], ["O", 0.1781, 0.2066, 0.2405], ["La", 0.5647, 0.7266, 0.4078], ["O", 0.7421, 0.1118, 0.4122], ["In", 0.5782, 0.1496, 0.4805], ["In", 0.9308, 0.1451, 0.7486], ["O", 0.7232, 0.5555, 0.7501], ["O", 0.5225, 0.74, 0.7385], ["O", 0.2008, 0.3613, 0.9818], ["O", 0.1528, 0.9407, 0.2152], ["O", 0.047, 0.5894, 0.6033], ["In", 0.7813, 0.2349, 0.0259], ["O", 0.1149, 0.5557, 0.917], ["In", 0.1547, 0.2287, 0.8831], ["In", 0.4994, 0.7054, 0.9383], ["O", 0.5554, 0.377, 0.7196], ["In", 0.7032, 0.9823, 0.9083], ["O", 0.1685, 0.788, 0.7428], ["In", 0.5355, 0.4217, 0.3923], ["O", 0.008, 0.2204, 0.4304], ["O", 0.8682, 0.787, 0.1282], ["O", 0.5737, 0.1008, 0.912], ["O", 0.6112, 0.4108, 0.2201], ["In", 0.3083, 0.533, 0.435], ["O", 0.1048, 0.4177, 0.1902], ["O", 0.6959, 0.6385, 0.2563], ["In", 0.2573, 0.2623, 0.4113], ["O", 0.8657, 0.3682, 0.3066], ["O", 0.3298, 0.951, 0.0341], ["O", 0.6321, 0.5885, 0.0104], ["O", 0.6485, 0.3182, 0.4797], ["La", 0.0601, 0.3857, 0.5903], ["O", 0.0333, 0.2875, 0.7753], ["O", 0.3628, 0.6584, 0.5464], ["In", 0.0853, 0.6303, 0.7647], ["O", 0.6625, 0.9546, 0.7292], ["O", 0.5759, 0.5517, 0.533], ["In", 0.8316, 0.2637, 0.4583], ["O", 0.6707, 0.8674, 0.2841], ["O", 0.8063, 0.1479, 0.6275], ["O", 0.3754, 0.826, 0.3494], ["In", 0.0801, 0.5603, 0.2877], ["O", 0.8866, 0.9217, 0.3698], ["La", 0.7544, 0.7412, 0.7825], ["In", 0.0324, 0.435, 0.0261], ["O", 0.7462, 0.975, 0.0838]]}, "run_times": ["r²SCAN and HSE06 on the channel in our DFT code, 2 runs (3 to 12 atoms): 17 to 235 s each on 16 vCPUs (AMD EPYC, Intel Xeon).", "melt, quench and vibrations of the glass with PET-MAD, 6 runs (110 atoms): 834 to 1,153 s each on 4 vCPUs (Intel Xeon).", "r²SCAN relaxation of the glass in our DFT code, 6 runs (110 atoms): 163 to 472 s each on 16 vCPUs (AMD EPYC, Intel Xeon).", "levels of the glass in our DFT code, once with HSE06 and twice with dielectric-dependent PBE0, 6 runs (110 atoms): 335 to 518 s each on 16 vCPUs (AMD EPYC).", "melt and quench of the film with PET-MAD, 16 runs (162 atoms): 1,438 to 3,337 s each on 4 vCPUs (AMD EPYC, Intel Xeon).", "relaxation of the sheet on the film with PET-MAD and D3, 16 runs (198 atoms): 345 to 1,039 s each on 4 vCPUs (AMD EPYC, Intel Xeon).", "r²SCAN+rVV10 relaxation of the stack in our DFT code, 16 runs (198 atoms): 108 to 291 s each on 16 vCPUs (AMD EPYC, Intel Xeon)."]}